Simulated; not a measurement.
{"formula": "Sr2Sn3", "space_group": "Immm", "property": "relaxed structure and formation energy", "method": {"name": "r²SCAN", "program": "dft", "known_error": "On alloys and other crystals with few anions or none in our tests, it missed measured formation enthalpies by 0.05 eV per atom and volumes by 1.5% on average. Its competing phases and elements may have used any of our builds. Put on one zero, their energies agreed within 0.13 meV per atom in nine of ten, but about one magnetic run in fifty ended in another state."}, "notes": ["A learned potential took the relaxation's first steps, and DFT finished it. No distortion of lower symmetry was looked for, except any that an order of spins or orbitals brings, so the crystal may be unstable against one.", "The values with spin–orbit coupling rest on a further run, with no atom moved. All the others leave it out.", "The hull is built from a list of measured and predicted phases of these elements, in the same method. Most of those were relaxed by a learned potential and then loosely by DFT, which in a few left the potential's cell as it was.", "The states at the Fermi level are averaged over about 0.1 eV.", "A label such as Sn1 counts that element's sites, in the structure's order.", "The formation energy is relative to fcc Sr (ferromagnetic in r²SCAN, unlike the real metal; the moments lower that metal by about 8 meV per Sr atom) and grey Sn.", "r²SCAN puts grey tin, the reference for Sn, about 0.1 eV per atom too far below white tin, the metal (against the real difference in Mehl et al., arXiv:2010.07168). So a metal's formation energy can be about 0.1 eV too high for each Sn atom, as our fit to measured intermetallics also finds, with a wide scatter. That changes its energy above the hull only where elemental Sn is a competing phase."], "structure": {"cell": {"a": 4.652, "b": 6.994, "c": 10.084}, "sites": [["Sr", "4i", 0, 0, 0.2825], ["Sn", "2b", 0, 0.5, 0.5], ["Sn", "4g", 0, 0.2888, 0]], "relaxed_in": "r²SCAN", "before_relaxation": {"source": "a calculated one from the Alexandria database", "space_group": "Immm", "cell": {"a": 4.645, "b": 7.096, "c": 10.085}, "sites": [["Sr", "4i", 0, 0, 0.2825], ["Sn", "2b", 0, 0.5, 0.5], ["Sn", "4g", 0, 0.2886, 0]]}}, "values": {"formation_energy_eV_per_atom": -0.599, "energy_above_hull_meV_per_atom": 81, "cohesive_energy_eV_per_atom": 3.27, "band_gap_eV": 0.0, "states_at_fermi_level_per_eV_per_atom": 0.47, "unenhanced_sommerfeld_coefficient_mJ_per_K2_per_mol_of_atoms": 1.1, "density_g_per_cm3": 5.38, "volume_Å3_per_atom": 32.81, "magnetic_order": "none", "formation_energy_with_spin_orbit_eV_per_atom": -0.603, "band_gap_with_spin_orbit_eV": 0.0, "states_at_fermi_level_with_spin_orbit_per_eV_per_atom": 0.47, "dimensions_of_bonding": 3, "is_polar": false, "nearest_neighbours_Å": {"Sn–Sn": 2.95, "Sr–Sn": 3.49}, "neighbours": {"Sr": "10 Sn (8 at 3.49 to 3.68 and 2 at 4.13 Å) and 4 Sr at 4.25 Å", "Sn1": "4 Sn at 3.08 Å and 8 Sr (4 at 3.68 and 4 at 4.13 Å)", "Sn2": "3 Sn (1 at 2.95 and 2 at 3.08 Å) and 6 Sr (2 at 3.49 and 4 at 3.52 Å)"}, "lowest_mixture_of_other_formulas": [{"formula": "SrSn2", "space_group": "P6_3mc", "share_of_atoms": 0.6, "formation_energy_eV_per_atom": -0.604, "structure_is_by_analogy": true}, {"formula": "SrSn", "space_group": "Cmcm", "share_of_atoms": 0.4, "formation_energy_eV_per_atom": -0.795, "structure_is_from": "the Materials Project"}], "energy_above_that_mixture_meV_per_atom": 81}, "notes_on_the_results": {"notes": ["Another structure of this formula, one built by analogy in space group P4/mbm, lies 27 meV per atom below the crystal. That structure has a formation energy of −0.626 eV per atom and 32.4 Å³ per atom, and is listed with 10 atoms in its primitive cell. On its own mesh of k-points, that structure's gap is zero in r²SCAN.", "No moments survive from a start with parallel spins."]}, "run_times": {"relaxation_and_ground_state": ["The learned potential PET-MAD, first guess at the structure, which DFT may not use (5 atoms): 13 s on 4 vCPUs (AMD EPYC).", "r²SCAN single point, 4 runs (5 atoms): from 5 s (192 k-points, light settings) to 11 s (576 k-points) on 4 vCPUs, summing to 28 s.", "r²SCAN relaxation (5 atoms, 256 k-points, 6 steps): 12 s on 4 vCPUs (AMD EPYC).", "r²SCAN relaxation (5 atoms, 576 k-points, 4 steps): 8 s on 16 vCPUs (AMD EPYC).", "r²SCAN single point with band energies (5 atoms, 288 k-points, bands at 244 k-points): 8 s on 16 vCPUs (AMD EPYC).", "r²SCAN single point with density of states (5 atoms, 135 k-points, 1,080-point k-mesh for the density of states): 16 s on 4 vCPUs (AMD EPYC).", "r²SCAN+SOC single point with density of states (5 atoms, 135 k-points, 1,080-point k-mesh for the density of states): 17 s on 16 vCPUs (Intel Xeon).", "Together these used 13 vCPU-minutes."]}}